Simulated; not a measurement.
{"step": "O–H → H on another O, sought towards the channel's middle, in a cell of charge +1", "site": "one of the stack's own O atoms", "place": "0.4 Å into the amorphous SiO₂ from interface 2, β-Ga₂O₃(-201) over amorphous SiO₂", "stack": "amorphous SiO₂ on β-Ga₂O₃(-201)", "series": ["a proton's hop in amorphous SiO₂, towards the channel's middle, in a stack of amorphous SiO₂ on β-Ga₂O₃(-201), by its depth at interface 2, β-Ga₂O₃(-201) over amorphous SiO₂"], "model": "The clean cell has 249 atoms and is 10.6 × 10.6 Å in the plane. It repeats 14 Å of β-Ga₂O₃ and 13 Å of amorphous SiO₂, with no vacuum. The periodic stack has 14 Å of β-Ga₂O₃(-201), at its own lattice, and 13 Å of amorphous SiO₂, with two abrupt interfaces and no hydrogen. The glass was melted and quenched between the crystal's faces, with springs to keep the crystal whole, on the learned potential NEP89, and then annealed on the learned potential PET-MAD, while a restraint kept the layers from polarising along the normal. This one was chosen from 8 that r²SCAN relaxed, by their energies, gaps, built-in fields and odd coordinations. r²SCAN aged it by keeping whichever of 210 local disturbances lowered it, and relaxed its atoms and its period. In r²SCAN its highest filled orbital is a tail state, mostly on one O atom. It is one model of many possible local structures. In HSE06 the clean stack has filled states on O up to 0.4 eV over the crystal's valence edge, which can take a hole from a defect.", "method": "Plane-wave PAW DFT in our DFT code, with waves that fade out about a cutoff of 510 eV and end at 561, the one k-point (¼, ¼, ¼) and 0.01 eV of Gaussian smearing. A model of springs sketched routes for this step, with its possible partners and the sides from which they meet. A learned potential followed those, and proposed 2 routes. The meta-GGA r²SCAN took a single point at each one's top, and relaxed the ends of each, with all atoms free in a fixed lattice. It ran a climbing-image nudged elastic band of five inner images on 1 of them. The screened hybrid HSE06 then relaxed that route's ends and band again. The values in the double range-separated hybrid HISS are single points on HSE06's structures. A charge's periodic images are removed by this study's own solution of Komsa and Pasquarello's model for layered dielectrics. A band edge is the bulk's in the same functional, lined up by the potential in its layer. Every functional's start, top and end were solved with a search for lower electronic states. This is one step at one site of one model, and another mechanism can be lower. The energies have no vibrations, tunnelling or temperature.", "known_errors": "Against 10 measured activation energies of H₂'s reaction with dangling bonds and of the H's loss, with zero-point terms, HSE06 was 0.35 eV off on average (16% of their size). That missed our marks, but beat predicting no change between like cases. The others' mean misses were: HISS 0.36 eV (17%), r²SCAN 0.39 eV (18%). At the Si and Ge of a channel, its barriers counted from H₂ in the gas were on average 0.33 eV too low (21%), and its energies to free an H atom 0.48 eV too high (18%). Some of the measured barriers count from H₂ dissolved in the oxide, which could move that first error by 0.1 eV (6%) either way. Those are all in Si, SiGe, SiC or SiO₂, and no other material's, passivant's or step's energy was checked. In 162 cases drawn at random, a wider search from another seed found a top over 0.1 eV lower in r²SCAN for 11, by up to 1.05 eV (65% of its barrier). In 124 cases, VASP's r²SCAN barrier on the same structures differed by 0.01 eV on average (0.9%).", "conventions": "The reaction energy is the end's less the start's. Each is this route's own local minimum, with the reactants or the products side by side, and their lowest form can lie well under it. Atoms keep their numbers in the clean stack, but for added ones and the site's own H, which follow those, and z runs across the layers. Each near atom is given in one periodic image, so a bond may cross the cell's edge. An IAO charge is an atom's charge in our DFT code's intrinsic atomic orbitals. This thin cell's gap is wider than the bulk's, so it can hold a carrier on atoms that it would leave in a thick layer.", "bonds_in_HSE06": {"broken": ["Ga6–O133", "O199–H250"], "formed": ["O133–H250"]}, "barrier_eV": {"HSE06": 0.65, "HISS": 0.73, "r²SCAN": 0.62}, "reverse_barrier_eV": {"HSE06": 0.21, "HISS": 0.3, "r²SCAN": 0.19}, "reaction_energy_eV": {"HSE06": 0.44, "HISS": 0.43, "r²SCAN": 0.43}, "agreement_of_the_functionals": {"spread_of_the_barrier": "0.11 eV, or 17% of HSE06's barrier", "all_give_the_reaction_energy_one_sign": true}, "paths": {"HSE06": {"distance_along_it_angstrom": [0.0, 0.71, 1.36, 2.06, 2.65, 3.28, 3.82], "uncorrected_energy_eV": [0.0, 0.06, 0.23, 0.43, 0.69, 0.55, 0.49], "lengths_angstrom": {"Ga6–O133": [1.97, 1.97, 1.99, 2.03, 2.14, 2.25, 2.33], "O133–H250": [3.5, 2.99, 2.38, 1.73, 1.16, 0.98, 0.97], "O199–H250": [0.96, 0.96, 0.96, 0.99, 1.27, 1.9, 2.33]}}, "r²SCAN": {"distance_along_it_angstrom": [0.0, 0.66, 1.31, 1.99, 2.62, 3.17, 3.79], "uncorrected_energy_eV": [0.0, 0.05, 0.2, 0.4, 0.66, 0.55, 0.48], "lengths_angstrom": {"Ga6–O133": [1.97, 1.97, 1.99, 2.03, 2.13, 2.23, 2.31], "O133–H250": [3.47, 3.0, 2.38, 1.77, 1.15, 0.98, 0.97], "O199–H250": [0.97, 0.97, 0.97, 0.99, 1.29, 1.84, 2.33]}}}, "hydrogen's_vibrations_in_r²SCAN": {"moving_atoms_with_all_others_held": ["H250"], "harmonic_modes_per_cm": {"start": [399, 1013, 3616], "top": ["302i", 1299, 1663], "end": [753, 861, 3568]}, "zero_point_energy_to_add_eV": {"barrier": {"H": -0.128, "D": -0.091}, "reverse_barrier": {"H": -0.138, "D": -0.097}, "reaction_energy": {"H": 0.01, "D": 0.007}}}, "rates": {"about": "Estimates as (kT/h) exp(−barrier/kT), with any zero-point term above, and with no entropy or tunnelling. They are for atoms that already lie as at that end, so the supply of a reactant isn't in them. A barrier under 0.15 eV has none, nor has a path with no top between its ends, or an end that is held or that lies over a dip. The isotope ratio is from the harmonic partition functions of the modes above. An error of 0.1 eV is a factor of 18 at 125 °C, and of 6 at 400 °C.", "forward at 125 °C": {"log10_per_second": {"HSE06": 6.3, "HISS": 5.3, "r²SCAN": 6.7}, "spread_in_decades": 1.4, "rate_over_that_with_D_for_every_moving_H": 3.6}, "forward at 400 °C": {"log10_per_second": {"HSE06": 9.2, "HISS": 8.6, "r²SCAN": 9.5}, "spread_in_decades": 0.9, "rate_over_that_with_D_for_every_moving_H": 2.4}, "reverse at 125 °C": {"log10_per_second": {"HISS": 10.9}, "rate_over_that_with_D_for_every_moving_H": 3.7}, "reverse at 400 °C": {"log10_per_second": {"HISS": 11.9}, "rate_over_that_with_D_for_every_moving_H": 2.4}}, "electrons_in_HSE06": {"gap of β-Ga₂O₃, eV": 4.19, "start": {"iao_charges": {"H250": 0.43, "O133": -0.76, "O199": -0.73}}, "top": {"iao_charges": {"H250": 0.37, "O133": -0.72, "O199": -0.82}}, "end": {"iao_charges": {"H250": 0.42, "O133": -0.67, "O199": -0.88}}}, "ends_in_HSE06": {"start": [{"atom": "H250", "bonds_angstrom": {"O199": 0.965}}, {"atom": "O133", "bonds_angstrom": {"Ga1": 1.787, "Ga7": 1.938, "Ga6": 1.969}, "bond_angles_degrees": [106.5, 113.4, 116.1]}, {"atom": "O199", "bonds_angstrom": {"H250": 0.965, "Si172": 1.737, "Ga5": 1.97}, "bond_angles_degrees": [112.7, 117.0, 127.8]}], "end": [{"atom": "H250", "bonds_angstrom": {"O133": 0.967}}, {"atom": "O133", "bonds_angstrom": {"H250": 0.967, "Ga1": 1.858, "Ga7": 2.03}, "bond_angles_degrees": [108.4, 110.8, 119.3]}, {"atom": "O199", "bonds_angstrom": {"Si172": 1.621, "Ga5": 1.834}, "bond_angles_degrees": [117.6]}]}, "near_atoms_in_HSE06_angstrom": {"start": {"H250": [1.14, 0.3, -1.92], "O133": [-0.54, -0.35, 1.07], "O199": [1.21, 0.68, -1.04], "Si172": [0.08, 1.98, -0.79], "Ga1": [0.67, -1.66, 0.97], "Ga6": [-0.01, 1.25, 2.07], "O122": [-0.75, 2.34, 0.58], "Ga5": [2.7, 0.55, 0.24], "O146": [2.36, -1.19, 0.56], "O134": [1.67, 1.77, 1.11], "O242": [-0.93, 1.57, -1.95], "Ga7": [-2.23, -0.93, 1.83], "O98": [1.05, 0.14, 3.23], "O150": [0.08, -3.3, 0.53], "O238": [1.02, 3.19, -1.29], "O127": [-3.37, 0.29, 1.0], "O111": [-1.74, 1.08, 2.98], "O139": [-2.7, -2.55, 0.95], "O100": [-1.13, -1.95, 3.17], "O106": [1.52, -2.54, 2.63], "Ga16": [0.5, -1.49, 3.86], "Si151": [1.81, -2.48, -3.17], "O229": [2.35, -1.07, -3.8]}, "top, those over 0.1 Å from the start": {"H250": [0.0, 0.0, 0.0], "O133": [-0.49, -0.4, 0.97], "O199": [0.81, 0.58, -0.78], "Si172": [-0.02, 2.0, -0.81], "Ga1": [0.72, -1.78, 1.07], "Ga5": [2.53, 0.56, 0.16], "O134": [1.72, 1.76, 1.27], "O242": [-1.14, 1.81, -1.91], "O238": [1.08, 3.11, -1.24], "O111": [-1.73, 0.98, 2.94]}, "end, those over 0.1 Å from the start": {"H250": [-0.89, -0.23, 0.04], "O133": [-0.64, -0.5, 0.93], "O199": [1.07, 0.59, -0.92], "Si172": [0.12, 1.91, -0.85], "Ga1": [0.76, -1.72, 0.89], "Ga6": [0.05, 1.38, 2.11], "O122": [-0.7, 2.25, 0.58], "Ga5": [2.59, 0.59, 0.11], "O134": [1.76, 1.77, 1.28], "O242": [-1.03, 1.64, -1.93], "Ga7": [-2.33, -0.97, 1.95], "O111": [-1.71, 0.99, 2.94]}}, "run_times": ["r²SCAN relaxation in our DFT code (249 atoms): 51 s on 16 vCPUs (AMD EPYC).", "r²SCAN single point with a search for lower states in our DFT code, 4 runs (249 to 250 atoms): 101 to 359 s each on 16 vCPUs (AMD EPYC, AMD EPYC 9755, Intel Xeon).", "sketches of the reaction's routes from a model of springs, 2 runs: 6 s each on 2 vCPUs (AMD EPYC).", "searches for saddles and their ends with a learned potential, and not DFT, 2 runs (250 atoms): 11 to 23 s each on one shared H100.", "r²SCAN single point in our DFT code, 6 runs (250 atoms): 43 to 117 s each on 16 vCPUs (AMD EPYC 9755, AMD EPYC 9R45, Intel Xeon).", "r²SCAN relaxation of a reaction's end in our DFT code, 12 runs (250 atoms): 71 to 381 s each on 16 vCPUs (AMD EPYC, Intel Xeon).", "r²SCAN elastic band in our DFT code, 3 runs (250 atoms): 820 to 1,119 s each on 16 vCPUs (AMD EPYC, Intel Xeon).", "HSE06 relaxation in our DFT code (249 atoms): 293 s on 16 vCPUs (AMD EPYC).", "HSE06 single point with a search for lower states in our DFT code (249 atoms): 37 s on one H200.", "HSE06 relaxation of a reaction's end in our DFT code, 2 runs (250 atoms): 342 to 740 s each on 16 vCPUs (Intel Xeon).", "HSE06 elastic band in our DFT code (250 atoms): 2,364 s on 32 vCPUs (Intel Xeon).", "HSE06 single point with a search for lower states in our DFT code, 3 runs (250 atoms): 775 to 1,274 s each on 32 vCPUs (AMD EPYC, AMD EPYC 9755).", "HISS single point with a search for lower states in our DFT code, 3 runs (250 atoms): 826 to 2,673 s each on 32 vCPUs (AMD EPYC, Intel Xeon).", "HISS single point with a search for lower states in our DFT code (249 atoms): 61 s on one H100.", "r²SCAN displacements of hydrogen in our DFT code, 3 runs (250 atoms): 190 to 295 s each on 16 vCPUs (AMD EPYC, Intel Xeon).", "search of the reaction's routes with the learned potential PET-MAD (250 atoms): 962 s on 16 vCPUs (AMD EPYC)."]}